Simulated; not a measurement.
{"formula": "TlSc2F7", "space_group": "Cmmm", "property": "lattice thermal conductivity", "of": {"temperature_K": 300}, "method": {"name": "the phonons' Boltzmann equation by relaxation times, with three-phonon and isotope scattering, and wave-like tunnelling between branches, on forces from r²SCAN", "program": "The DFT code and phono3py 4.13, with our own scripts for the force constants", "known_error": "In our tests near 300 K, some in PBEsol, crystals that were too anharmonic for this method or had imaginary modes came out at 0.3 to 4 times the measured value."}, "notes": ["The crystal is taken as perfectly ordered, and any mixing of its elements on one kind of site, as in a solid solution, would usually lower the conductivity, and greatly if their masses differ widely.", "An element's sites are numbered in the order in which the structure lists them.", "Wavevectors q are in the reciprocal axes of the conventional cell. After ≡ comes the shortest equivalent one.", "The vibrations are calculated without spin–orbit coupling, which can shift them with such heavy atoms.", "The remaining notes are on the crystal's structure and ground state.", "The gap of a halide in r²SCAN is typically 25 to 35% too narrow, by our tests."], "caution": "Some of these results are doubtful; see the notes after them.", "values": {"conductivity_W_per_m_K": null}, "structure": {"cell": {"a": 6.532, "b": 10.792, "c": 4.068}, "sites": [["Tl", "2a", 0, 0, 0], ["Sc", "4j", 0, 0.3088, 0.5], ["F", "2c", 0.5, 0, 0.5], ["F", "4i", 0, 0.302, 0], ["F", "8q", 0.1895, 0.1475, 0.5]], "relaxed_in": "r²SCAN", "starting_structure": "a calculated one, made by putting other elements into a structure from the Materials Project or the Crystallography Open Database and relaxing it with the learned potential PET-OMat"}, "ground_state": {"method": "r²SCAN", "program": "dft", "energy_above_hull_meV_per_atom": 0, "magnetic_order": "none"}, "notes_on_the_results": {"notes": ["The conductivity isn't settled, since the fitted force constants give imaginary phonons, among them one of 4i cm⁻¹ at q = (1, 0, 1/2) ≡ (0, 1, 1/2) (in the Brillouin zone of Cmmm), moving the atoms mostly along a, with 77% of its kinetic energy on Tl and 23% on F (12% on F3 and 11% on F2), which may be the fit's error or a real instability.", "With the imaginary modes simply left out, phono3py gives 2.8 W/(m K) at 300 K, as a mean over directions, with principal values from 1.7 to 3.8. That is by relaxation times and tunnelling, and without four-phonon scattering. It may be far off, and counts as no value. In our test in DFT, five real crystals with modes of up to 110i cm⁻¹ came out at 0.3 to 1.9 times their measured conductivities.", "In its harmonic spectrum, by frozen waves, a mode at Γ or on the zone's boundary is too soft, beside the calculation's noise, to be sure of its frequency or that it's real."]}, "run_times": {"this_property": ["Drawing of randomly displaced supercells: 1 s on 4 vCPUs (AMD EPYC).", "r²SCAN single point, 114 runs: from 6 s (30 atoms, 4 k-points) to 35 s (50 atoms, 6 k-points) on 4 vCPUs (Intel Xeon), summing to 34 min.", "r²SCAN single point, 18 runs (50 atoms): from 8 s to 19 s (both of those: 2×2×2 k-mesh) on 16 vCPUs (Intel Xeon), summing to 3.5 min.", "r²SCAN DFPT permittivity and Born charges with their ground state (10 atoms, 72 k-points, further k-points of its own for the field's response): 12 s on 16 vCPUs (Intel Xeon).", "phono3py, harmonic phonons, after a fit of force constants to given forces (10 atoms, 910 q-points): 26 s on 16 vCPUs (AMD EPYC).", "phono3py, phonon Boltzmann transport by relaxation times with three-phonon scattering, after a fit of force constants to given forces (10 atoms, 910 q-points): 99 s on 16 vCPUs (AMD EPYC).", "Together these used 3.8 vCPU-hours."]}}